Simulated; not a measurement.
{"formula": "Sc6Ag5Sn", "space_group": "Immm", "property": "orbital make-up of the electronic states", "method": {"name": "r²SCAN, with Löwdin's projections of the states", "program": "our DFT code", "known_error": "In our tests on 61 crystals, our DFT code and VASP agreed within 0.05 eV on a centre and 1 point on a share nine times in ten, but another choice of orbitals often changes a share by 10 to 60% of itself, and typically moves a centre by 0.1 eV, or by 0.3 for an early metal's d and 0.7 for a metal's p."}, "notes": ["Our DFT code projects the states on free atoms' orbitals, made orthogonal by Löwdin's method, and our own script averages over energy, so counts and shares are approximate.", "A shell's centre is the mean energy of the middle 80% of its filled states, over all its element's atoms, and its marks are the means around their 10% and 90% points. Its count includes its share of the bonds, so a formally empty shell has one too.", "Energies are from the Fermi level, and states are counted down to −12 eV, or −17 for Sc 3d, Sn 5s and Sn 5p. A shell may have gaps between its marks, so its centre is a mean and needn't be a level. Weight in a distant band can pull a mark far out, and the centre too.", "Densities of states are of both spins, and are converged to about 5%, except beside narrow peaks and in dips. Those at the Fermi level are averaged over about 0.1 eV, so beside a steep edge they take in its tail.", "The rest of the states lies in shells that aren't named, such as most elements' outer s, or in no orbital, as between the atoms. Most metals' empty p shells aren't projected on, so their neighbours' counts and shares take in part of that weight.", "The d shell of Sc is wide enough to take in part of the neighbours' states, so its weight in the filled states and at the Fermi level can be too high.", "These states are calculated without spin–orbit coupling, which would split Sn 5p."], "values": {"filled_shells": {"Sc 3d": {"electrons_per_atom": 1.8, "centre_eV": -1.82, "lower_mark_eV": -5.4, "upper_mark_eV": -0.2}, "Ag 4d": {"electrons_per_atom": 9.7, "centre_eV": -5.34, "lower_mark_eV": -5.8, "upper_mark_eV": -4.7}, "Sn 5s": {"electrons_per_atom": 1.5, "centre_eV": -7.98, "lower_mark_eV": -8.7, "upper_mark_eV": -4.0}, "Sn 5p": {"electrons_per_atom": 3.5, "centre_eV": -2.76, "lower_mark_eV": -5.4, "upper_mark_eV": -0.9}}, "states_at_the_fermi_level_per_eV_per_atom": 0.71, "mean_states_per_eV_per_atom_in_ranges_from_the_fermi_level": {"−1.5 to 0 eV": 0.56, "−0.3 to 0 eV": 0.62, "0 to 0.3 eV": 0.95, "0 to 1.5 eV": 1.15}, "shares_at_the_fermi_level_percent": {"Sc 3d": 71, "Ag 4d": 4, "Sn 5p": 3, "the rest": 22}, "states_at_the_fermi_level_per_eV_per_atom_of_its_element": {"Sc 3d": 1.01, "Ag 4d": 0.071, "Sn 5s": 0.018, "Sn 5p": 0.24}}, "structure": {"cell": {"a": 4.854, "b": 6.909, "c": 14.594}, "sites": [["Sc", "4g", 0, 0.2416, 0], ["Sc", "8l", 0, 0.2546, 0.3302], ["Ag", "2b", 0, 0.5, 0.5], ["Ag", "4i", 0, 0, 0.1654], ["Ag", "4j", 0.5, 0, 0.3323], ["Sn", "2c", 0.5, 0.5, 0]], "relaxed_in": "r²SCAN", "starting_structure": "a calculated one from the Alexandria database"}, "ground_state": {"method": "r²SCAN", "program": "our DFT code", "energy_above_hull_meV_per_atom": 31, "magnetic_order": "none"}, "notes_on_the_results": {"notes": ["Within 1.5 eV of the Fermi level the density of states, per eV and atom and averaged over about 0.1 eV, is highest (1.77) at +0.40 eV. It stays above half of that from +0.12 to +0.58 eV. Within 1.5 eV of the Fermi level it is lowest (0.33) at −1.40 eV."]}, "run_times": {"this_property": ["Our DFT code, r²SCAN single point with density of states (12 atoms, 8×8×8 k-mesh, 14×14×14 k-mesh for the density of states): 56 s on 16 vCPUs (AMD EPYC)."]}}